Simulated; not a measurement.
{"series": "Sc*, on the clean faces of conductors", "what_changes": "the face", "about": "These values are gathered from the members' own records, and the series may have further members that aren't given here. A pair of members is compared in the methods that have both. The methods disagree on it if two put it in opposite orders, each by more than any stated margin, and it's otherwise too close to tell if one is within that margin. Signs are counted likewise. A percentage is null where the mean size is within the margin. Agreement between methods doesn't show that they're right.", "quantities": [{"quantity": "the energy of Sc(solid) → Sc*, in eV", "methods_and_checks": ["Plane-wave PAW DFT. rev-vdW-DF2 made the structures and vibrations, from starts that learned potentials proposed, and r²SCAN+rVV10, optB88-vdW and RPBE are single points on those structures. optB88-vdW is close kin to rev-vdW-DF2, so their agreement shows little, and RPBE has no dispersion, so it binds large fragments too weakly. A star marks what is adsorbed. Each fragment is alone in its cell on a clean face, where a film that grows is crowded and rough. Energies are electronic, with no zero-point energy unless they say so. Against 9 binding energies of H, O and small molecules on Ru, Rh and Ir, derived from measurements, the mean absolute error was 0.33 eV (29% of the mean size) in rev-vdW-DF2, 0.49 (43%) in r²SCAN+rVV10, 0.33 (29%) in optB88-vdW and 0.29 (25%) in RPBE. In rev-vdW-DF2, all of them were too strong. RPBE's error is mostly that of NH₃ and two alkanes, which it binds too weakly or not at all. In rev-vdW-DF2, 7 differences between them of over 0.2 eV (0.61 on average) were 25% off, and 100% had the right sign. So rev-vdW-DF2 missed our pass mark (0.2 eV and 25%, with differences under 50% off and 85% right in sign). Trends between faces are barely tested. No measured case had a halogen, a precursor or a large ligand, or was on Mo or a compound."], "members": [{"member": "Al₃Sc(111)", "rev-vdW-DF2": 0.43, "r²SCAN+rVV10": 0.4, "optB88-vdW": 0.45, "RPBE": 0.41}, {"member": "ScSi(010)", "rev-vdW-DF2": 1.38, "r²SCAN+rVV10": 1.45, "optB88-vdW": 1.35, "RPBE": 1.39}], "agreement": {"margin": 0.05, "all methods but RPBE": {"on_each_member's_sign": {"agree": 2, "disagree": 0}, "on_each_pair's_order": {"agree": 1, "disagree": 0}}, "all methods": {"on_each_member's_sign": {"agree": 2, "disagree": 0}, "on_each_pair's_order": {"agree": 1, "disagree": 0}}, "r²SCAN+rVV10 against rev-vdW-DF2": {"on_each_member's_sign": {"agree": 2, "disagree": 0}, "on_each_pair's_order": {"agree": 1, "disagree": 0}, "mean_difference": 0.02, "mean_absolute_difference_as_percent_of_the_mean_size": 5.5, "mean_absolute_difference_in_changes_between_members_as_percent_of_their_mean_size": 10.5}, "optB88-vdW against rev-vdW-DF2": {"on_each_member's_sign": {"agree": 2, "disagree": 0}, "on_each_pair's_order": {"agree": 1, "disagree": 0}, "mean_difference": -0.005, "mean_absolute_difference_as_percent_of_the_mean_size": 2.8, "mean_absolute_difference_in_changes_between_members_as_percent_of_their_mean_size": 5.3}, "RPBE against rev-vdW-DF2": {"on_each_member's_sign": {"agree": 2, "disagree": 0}, "on_each_pair's_order": {"agree": 1, "disagree": 0}, "mean_difference": -0.005, "mean_absolute_difference_as_percent_of_the_mean_size": 1.7, "mean_absolute_difference_in_changes_between_members_as_percent_of_their_mean_size": 3.2}}}]}